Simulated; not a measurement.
{"formula": "CeCdV2O8", "space_group": "I-4m2", "property": "refractive index and optical absorption", "method": {"name": "r²SCAN by independent particles, moved to HSE06's gap, without excitons, local fields, phonons or spin–orbit coupling", "program": "dft", "known_error": "In our tests on 54 crystals with direct gaps over 1.2 eV, it missed the refractive index measured below the gap by 3% on average, while Abbe numbers were about a quarter too high, and absorption near the edge was often only half the measured."}, "notes": ["r²SCAN misplaces the f levels of Ce, so the transitions from or to them are unreliable.", "The onsets share the error of HSE06's gap. In our three tests on gaps that end in an empty f level, HSE06 without spin–orbit coupling lay 0 to 1.1 eV above the measured optical gap.", "Coordinates of k are in the reciprocal axes of the conventional cell.", "The remaining notes are on the crystal's structure and ground state.", "The gap in r²SCAN is typically 20 to 30% too narrow, by our tests."], "caution": "Some of these results are doubtful; see the notes after them.", "structure": {"cell": {"a": 7.124, "c": 6.382}, "sites": [["Ce", "2a", 0, 0, 0], ["Cd", "2c", 0, 0.5, 0.25], ["V", "2b", 0, 0, 0.5], ["V", "2d", 0, 0.5, 0.75], ["O", "8i", 0.1823, 0, 0.6748], ["O", "8i", 0.3103, 0, 0.0869]], "relaxed_in": "r²SCAN", "starting_structure": "a calculated one, made by putting other elements into a structure from the Materials Project or the Crystallography Open Database and relaxing it with the learned potential PET-OMat"}, "values": {"refractive_index_at_long_wavelengths": 2.2, "electronic_permittivity": 4.83, "refractive_index_at_589_nm": 2.31, "refractive_index_at_589_nm_by_polarisation": {"across c": 2.25, "along c": 2.43}, "birefringence_at_long_wavelengths": 0.157, "birefringence_at_589_nm": 0.174, "abbe_number": 12, "onset_of_direct_absorption_at_1_per_μm_eV": 3.28, "onset_above_band_gap_eV": 0.03, "onset_of_direct_absorption_at_10_per_μm_eV": 3.38, "direct_absorption_at_589_nm_per_μm": 0, "efficiency_of_an_ideal_solar_cell_0.5_μm_thick_by_direct_absorption_percent": 2.4}, "ground_state": {"method": "r²SCAN", "program": "dft", "energy_above_hull_meV_per_atom": 0, "magnetic_order": "none"}, "notes_on_the_results": {"notes": ["Every transition is moved up by 1.27 eV, which makes the least direct gap 3.26 eV, as in HSE06. That is also its band gap, to within 0.02 eV.", "The transition across r²SCAN's least direct gap, at a point near k = (0, 0, 0.23), is forbidden or nearly so: its Kane energy 2|p|²/m is under 0.01 eV. The first transition at that point whose mean Kane energy is 1 eV or more lies 2.25 eV higher.", "The polarisations' onsets lie close together: their spread, from where one reaches 1 per μm to where all do, is 0.03 eV.", "Up to 10 eV, the mean ε₂, smoothed by 0.1 eV, has peaks of 4.5 at 3.6 eV, 6.1 at 5.8 eV, 5.7 at 7.8 eV and 5.9 at 8.3 eV.", "Spin–orbit coupling, which is left out, narrows the least direct gap by 0.10 eV, and may move the onsets by as much."]}, "run_times": {"this_property": ["HSE06 single point with band energies (12 atoms, 4×4×4 k-mesh, bands at 2 k-points): 47 s on 16 vCPUs (AMD EPYC).", "r²SCAN single point with independent-particle optics (12 atoms, 5×5×5 k-mesh, 111 bands, k·p interpolation between the k-points): 49 s on 4 vCPUs (AMD EPYC).", "r²SCAN single point with independent-particle optics (12 atoms, 5×5×5 k-mesh, 1 k-point for the optics, 40 empty bands): 19 s on 4 vCPUs (AMD EPYC).", "Together these used 17 vCPU-minutes."]}}